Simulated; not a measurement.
{"formula": "Cs5NaBr6", "space_group": "C2/m", "property": "orbital make-up of the electronic states", "method": {"name": "r²SCAN+rVV10, with Löwdin's projections of the states", "program": "our DFT code", "known_error": "In our tests on 61 crystals, our DFT code and VASP agreed within 0.05 eV on a centre and 1 point on a share nine times in ten, but another choice of orbitals often changes a share by 10 to 60% of itself, and typically moves a centre by 0.1 eV, or by 0.3 for an early metal's d and 0.7 for a metal's p."}, "notes": ["Our DFT code projects the states on free atoms' orbitals, made orthogonal by Löwdin's method, and our own script averages over energy, so counts and shares are approximate.", "A shell's centre is the mean energy of the middle 80% of its filled states, over all its element's atoms, and its marks are the means around their 10% and 90% points. Its count includes its share of the bonds, so a formally empty shell has one too.", "Energies are from the valence-band top, and states are counted down to −17 eV. A shell may have gaps between its marks, so its centre is a mean and needn't be a level. Weight in a distant band can pull a mark far out, and the centre too.", "The shares of the highest filled and the lowest empty state are means over any states that are degenerate with them. Those within 0.3 eV can differ, since a flatter band nearby can outweigh that state.", "The empty d shell of Cs isn't projected on, so the other atoms' shares take in part of that weight.", "These states are calculated without spin–orbit coupling, which would split Br 4p and Cs 5p.", "The remaining notes are on the crystal's structure and ground state.", "The gap of a halide in r²SCAN+rVV10 is typically 25 to 35% too narrow, by our tests."], "caution": "Some of these results are doubtful; see the notes after them.", "structure": {"cell": {"a": 8.639, "b": 14.842, "c": 8.553, "beta": 109.68}, "sites": [["Cs", "2a", 0, 0, 0], ["Cs", "4g", 0, 0.3236, 0], ["Cs", "4h", 0, 0.1636, 0.5], ["Na", "2d", 0, 0.5, 0.5], ["Br", "4i", 0.2802, 0, 0.739], ["Br", "8j", 0.2237, 0.3502, 0.7261]], "relaxed_in": "r²SCAN+rVV10", "starting_structure": "a calculated one from the Alexandria database"}, "values": {"filled_shells": {"Cs 5p": {"electrons_per_atom": 6.0, "centre_eV": -6.36, "lower_mark_eV": -6.6, "upper_mark_eV": -6.2}, "Br 4p": {"electrons_per_atom": 5.8, "centre_eV": -0.37, "lower_mark_eV": -0.8, "upper_mark_eV": -0.1}}, "shares_within_0.3_eV_of_the_valence_band_top_percent": {"Br 4p": 96, "the rest": 4}, "shares_within_0.3_eV_of_the_conduction_band_bottom_percent": {"Br 4p": 2, "the rest": 98}, "shares_of_the_highest_filled_state_percent": {"Br 4p": 98, "the rest": 2}, "shares_of_the_lowest_empty_state_percent": {"the rest": 100}}, "ground_state": {"method": "r²SCAN+rVV10", "program": "our DFT code", "energy_above_hull_meV_per_atom": 70, "magnetic_order": "none"}, "notes_on_the_results": {"notes": ["The highest energy at which Cs 5p holds most of the states is −6.13 eV, and the next band begins 5.05 eV above that.", "The rest of the states lies in shells that aren't named, such as most elements' outer s, or in no orbital, as between the atoms. At the conduction-band bottom it is so large that the named shells are a poor description. Most metals' empty p shells aren't projected on, so their neighbours' counts and shares take in part of that weight."]}, "run_times": {"this_property": ["Our DFT code, r²SCAN+rVV10 single point with density of states (12 atoms, 48 k-points, 448-point k-mesh for the density of states): 45 s on 16 vCPUs (Intel Xeon)."]}}